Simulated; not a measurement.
{"formula": "SrPo(BO3)2", "space_group": "R-3", "property": "effective masses", "method": {"name": "r²SCAN without spin–orbit coupling or phonons, as the bare bands' conductivity masses, averaged over each edge's carriers at 300 K", "program": "The DFT code and BoltzTraP2 26.3.1"}, "notes": ["A carrier's mass is the harmonic mean over directions.", "The distance to the next band is the least at one k-point, among the states within 0.1 eV of the edge.", "Spin–orbit coupling on its heavy atoms can change the masses markedly.", "Coordinates of k are in the reciprocal axes of the conventional cell.", "The remaining notes are on the crystal's structure and ground state.", "Nearly all the compounds of Po from which the hull is built are copies of like elements' compounds, so a missing competing phase is likelier than usual.", "Without spin–orbit coupling, the gap in r²SCAN of a compound of Pb, Bi or Po can be far wider than the real one, as it is in PbTe and Bi₂Te₃.", "With spin–orbit coupling a gap in r²SCAN is usually too narrow, so it needn't be nearer the real one than the gap without."], "caution": "Some of these results are doubtful; see the notes after them.", "structure": {"cell": {"a": 5.104, "c": 17.546}, "sites": [["Sr", "3a", 0, 0, 0], ["B", "6c", 0, 0, 0.2411], ["Po", "3b", 0, 0, 0.5], ["O", "18f", 0.0246, 0.2815, 0.2429]], "relaxed_in": "r²SCAN", "starting_structure": "a guess, made by putting other elements into another crystal's structure, with its cell estimated from like compounds, by learned potentials and a fit to DFT's volumes"}, "values": {"electron_mass_mₑ": 1.1, "electron_masses_by_direction_mₑ": {"in the ab plane": 0.89, "along c": 2.0}, "electron_density_of_states_mass_mₑ": 2.5, "effective_density_of_conduction_states_at_300_K_per_cm3": 9.7e+19, "conduction_bottom_at": "zone-boundary point k = (0.5, 0, 0.5)", "distance_to_the_next_conduction_band_eV": 0.8, "hole_mass_mₑ": 3.3, "hole_masses_by_direction_mₑ": {"in the ab plane": 3.1, "along c": 3.9}, "hole_density_of_states_mass_mₑ": 12, "effective_density_of_valence_states_at_300_K_per_cm3": 1.1e+21, "valence_top_at": "near k = (0.35, −0.07, 0.33)", "distance_to_the_next_valence_band_eV": 0.83}, "ground_state": {"method": "r²SCAN", "program": "dft", "energy_above_hull_meV_per_atom": 20, "magnetic_order": "none"}, "notes_on_the_results": {"on_the_method": {"known_error": "We have no test on bands as narrow as its holes', whose masses depend strongly on the functional, and whose real carriers often hop as small polarons."}}, "run_times": {"this_property": ["r²SCAN single point with band energies, 2 runs (10 atoms, 81 k-points): 6 s (bands at 1 k-point) and 12 s (bands at 78 k-points) on 4 vCPUs (Intel Xeon).", "r²SCAN single point with band energies, 4 runs (10 atoms, 81 k-points): from 7 s (bands at 196 k-points) to 15 s (bands at 320 k-points) on 16 vCPUs (Intel Xeon), summing to 44 s.", "BoltzTraP2, band interpolation and Boltzmann transport (10 atoms, 2 bands, 526 irreducible k-points): 9 s on 4 vCPUs (AMD EPYC).", "Together these used 14 vCPU-minutes."]}}